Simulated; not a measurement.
{"formula": "SiP2O7", "space_group": "P6_3/m", "property": "pair of antisites", "of": {"defect": "O and P on each other's sites", "ends_as": "another defect, in which an exchanged atom lies far from the site that it was given", "charge": 0}, "method": {"name": "r²SCAN supercell, relaxed in a fixed cell", "program": "dft", "known_error": "It wasn't checked against measurement; in our tests larger cells changed it by up to 0.52 eV, and may change it by more where the two atoms aren't neighbours or leave their sites."}, "notes": ["Two nearby atoms of unlike elements, from among O and P, were exchanged in a supercell of 140 atoms that repeats every 12.0 Å, and all atoms were relaxed in the fixed cell.", "Only the neutral defect was calculated, though in a crystal with a gap a charged one may cost less.", "An element's sites are numbered in the order in which the structure lists them.", "The remaining notes are on the crystal's structure and ground state.", "A real form can lie above another if it is made at high pressure or temperature. DFT can also misrank two forms, as r²SCAN puts rutile above anatase, and hcp Co above bcc.", "The gap in r²SCAN is typically 20 to 30% too narrow, by our tests."], "caution": "Some of these results are doubtful; see the notes after them.", "structure": {"cell": {"a": 4.718, "c": 12.032}, "sites": [["Si", "2b", 0, 0, 0], ["P", "4f", "1/3", "2/3", 0.12], ["O", "2c", "1/3", "2/3", 0.25], ["O", "12i", 0.0637, 0.3298, 0.086]], "relaxed_in": "r²SCAN", "starting_structure": "a measured one from the Crystallography Open Database"}, "values": {"energy_to_exchange_two_nearby_atoms_eV": 16.24}, "ground_state": {"method": "r²SCAN", "program": "dft", "energy_above_hull_meV_per_atom": 6, "magnetic_order": "none"}, "notes_on_the_results": {"notes": ["The cheapest pair that stays exchanged is O2–P (3.11 Å), whose exchange takes 16.24 eV.", "The exchanged P ends 1.2 Å and the exchanged O ends 1.3 Å from the site that it was given, so the energy is that of what the swap turns into, and not of a plain pair of antisites. The distances that shorten by 0.4 Å or more, to under 3.6 Å, are 1 O–P from 2.86 to 1.52 Å, 1 O–P from 3.11 to 1.83 Å, 1 P–Si from 3.48 to 2.88 Å, 2 O–Si from 3.08 to 2.52 Å, 1 O–P from 3.26 to 2.75 Å, 2 O–P from 3.94 to 2.80 Å and 14 more, which may include new bonds. In all, 1 O and 1 P move by 1.2 to 1.3 Å.", "The crystal's gap in r²SCAN is 6.99 eV, and the swap leaves 6.0 electrons in it, about 0.6 eV above the valence band, and 4.0 electrons in it, about 1.9 eV above the valence band, and 2.0 empty states in it, about 3.2 eV above the valence band, and 2.0 empty states in it, about 4.7 eV above the valence band, and 2.0 empty states in it, about 6.2 eV above the valence band. Further filled levels lie up to about 0.2 eV above the valence band.", "A learned potential (PET-OMat) gave DFT its first guess. It also pushed the atoms around this pair to look for other minima, and the lowest that it reached in that way went back in DFT. O1–P (1.56 Å), O2–P (1.51 Å) and O2–P (3.32 Å) don't count, since on relaxing one of the two atoms goes back to its own site. But the exchange of O1–P (1.56 Å) then leaves another defect, with an atom of O 1.9 Å from the nearest O site. That takes only about 6.7 eV, on the relaxation's k-points and with no further check, so the crystal may disorder more easily than its swap suggests. Further pairs were relaxed only with that potential, which puts O1–P (5.22 Å) and O1–P (4.97 Å) higher, though it can misrank them. The relaxation kept any symmetry that the pair has, which may be all that stops its atoms from going back.", "The remaining notes are on the crystal's structure and ground state.", "The crystal's relaxation began in space group P6_3 with 20 atoms in the primitive cell, and ended within 0.03 Å of the higher symmetry of space group P6_3/m.", "The crystal lies 6 meV per atom above another structure of this formula, a measured one (COD 8103663) in space group P2_1/c."]}, "run_times": {"this_property": ["The learned potential PET-OMat, relaxations of a supercell with an antisite pair, 2 runs (140 atoms): 2.5 min (2 defect positions) and 8.0 min (4 defect positions) on 16 vCPUs.", "r²SCAN relaxation in a fixed cell, 8 runs (140 atoms, 2×2×2 k-mesh): from 71 s (6 steps) to 8.3 min (spin-polarised, 21 steps) on 16 vCPUs, summing to 37 min.", "r²SCAN single point, 11 runs (140 atoms): from 41 s (2×2×2 k-mesh, spin-polarised) to 2.4 min (3×3×3 k-mesh) on 16 vCPUs, summing to 16 min.", "r²SCAN single point, 2 runs (20 atoms): 8 s (56 k-points) and 13 s (189 k-points) on 4 vCPUs (AMD EPYC).", "Together these used 17 vCPU-hours.", "Its runs, timed or not, include those on the perfect crystal."]}}